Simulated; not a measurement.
{"material": "amorphous SiO₂/largely crystalline HfO₂ with an oxide layer of 50% Po and 50% Th", "family": "dipole layers between amorphous silica and largely crystalline hafnia", "design": {"dopant": "Th", "codopant": "Po", "share": 50}, "added_cations_1e14_per_cm2": {"Po": 3.63, "Th": 3.63}, "method": "Learned potentials made this structure. NEP89 quenched the two films, and PET-MAD relaxed them, and then, with every mass set to 25 u, melted the middle of the stack at 5000 K, held it at 3200 K for 4.5 ps, cooled it to 1400 K in 9 ps and then to 100 K, and relaxed it. r²SCAN at 500 eV (PAW, Γ point, dipole correction) then relaxed it for up to 12 steps, towards 0.12 eV/Å. Atoms tagged 0 stayed where the potentials put them, and those tagged 2 moved as one body. The undoped stacks' and crystalline oxides' values were calculated beforehand in the DFT code, with the same PAW files. A threshold shift is the vacuum step of a blank, which is the same stack with a layer of HfO₂, less this stack's.", "check_against_measurements": "This method missed its check: for six elements, differences between mean shifts were 0.32 V off, where 0.25 was allowed and predicting no change gives 0.44. That supports a large change's direction, and not its size. The other quantities are unchecked. No measured shift was compared for Po. No measured shift was compared for Th.", "limits": "There is no silicon channel, gate metal or fixed charge, and the layer was put at the interface by hand. The potentials have no explicit long-range electrostatics. PET-MAD's energies favour large dipoles more than r²SCAN's do, so it probably exaggerates differences between layers. The slab's free faces can set its gap. The melt's height is fixed by an assumed volume for each oxide, which the added thickness mostly repeats.", "note": "This is one small glass. Its step scatters from glass to glass by 0.6 to 1.2 V, depending on the layer, so only the mean of many is a prediction. A state's shares are as the DFT code divides it among the atoms, and another division would give other shares.", "zero_of_the_shifts": "The blank only adds HfO₂ to HfO₂, which should shift nothing, yet its vacuum step lies 0.26 ± 0.05 V from that of the stack with no layer, for an unknown cause. So the zero of these shifts is unsure by about that much, and those from the blank were mostly more negative than the measured ones.", "threshold_shift_of_all_cells_V": {"mean": -0.834, "standard_error": 0.07, "cells": 127, "mean_from_the_stack_with_no_layer": -0.569}, "r2SCAN": {"vacuum_step_hafnia_less_silica_eV": -0.461, "slab_gap_eV": 3.609, "highest_filled_state_shares": {"Si": 0.0, "O": 0.89, "Hf": 0.03, "Po": 0.07, "Th": 0.0}, "lowest_empty_state_shares": {"Si": 0.0, "O": 0.48, "Hf": 0.06, "Po": 0.41, "Th": 0.05}, "threshold_shift_V": -1.067, "largest_force_left_eV_per_angstrom": 0.121, "dopants": {"Po": {"effective_coordination_number": 3.79, "oxygen_bond_angstrom": 2.1, "share_of_its_oxygens_on_Si": 0.21, "share_of_its_oxygens_on_Hf": 0.64}, "Th": {"effective_coordination_number": 5.12, "oxygen_bond_angstrom": 2.321, "share_of_its_oxygens_on_Si": 0.29, "share_of_its_oxygens_on_Hf": 0.67}}, "Si_O_Si_bridges": 40, "oxygens_on_one_Si": 16, "O_O_bonds": 0}, "structure_from_the_learned_potentials": {"cell_angstrom": [10.5, 10.5, 30.0], "elements": "Si O O O O O O O O O Si O Si O O Si Si Si O O O O Si O O O O O Si O O Si O O O Si Si O O O O O O O O Si O Si O O Si Si Si O Si Si Si Si O O Si O O Si O O O Si O O Si O O O Hf Hf Hf O O Hf Hf O O O O Hf O O O Hf O O Hf O O O Hf O O Hf Hf Hf O Hf O O O O Hf O Hf O O O Hf Hf O O O O Hf O Hf O Hf O O O O Hf O O O O O O O Hf O O O O Hf Hf O O Po O O O O Th O O O Th O O Po Po O O Po O Th O Th O", "tags": "101111111000101100001001001001001111110001001000101111111000110011000111211211111111222211121212121221211221222221112122212122121222112111211222111111111111111111111111", "positions_angstrom": [[6.438, 3.99, 11.799], [1.604, 3.578, 8.815], [9.047, 1.52, 9.9], [1.864, 3.394, 11.692], [2.204, 7.73, 12.13], [8.165, 9.595, 9.9], [10.062, 3.74, 10.617], [5.92, 4.597, 10.377], [4.891, 9.201, 10.864], [5.848, 6.997, 9.178], [1.526, 3.075, 7.282], [8.261, 9.441, 5.551], [1.801, 3.981, 13.255], [1.726, 1.472, 7.217], [2.391, 7.646, 9.512], [5.377, 9.609, 12.388], [8.939, 3.014, 6.197], [4.393, 4.19, 7.224], [9.164, 0.213, 7.674], [5.529, 4.785, 6.166], [4.506, 1.296, 10.499], [5.599, 0.946, 6.38], [9.341, 0.075, 6.056], [8.876, 8.068, 12.057], [7.541, 5.536, 7.735], [2.897, 3.779, 6.618], [5.33, 2.935, 12.401], [0.413, 10.182, 5.794], [8.28, 0.438, 8.994], [5.707, 8.362, 13.29], [4.138, 5.215, 8.457], [7.196, 8.347, 6.183], [1.289, 5.629, 10.616], [4.623, 4.087, 19.485], [0.126, 8.806, 10.246], [5.047, 2.609, 19.934], [1.568, 9.029, 9.554], [2.945, 5.102, 13.373], [1.435, 9.415, 8.034], [3.192, 10.084, 6.146], [8.231, 4.339, 5.494], [0.113, 10.16, 17.855], [5.116, 2.912, 7.92], [6.744, 0.899, 8.709], [8.536, 6.972, 9.827], [7.1, 5.345, 6.176], [7.702, 2.66, 7.221], [7.386, 6.855, 8.679], [2.504, 10.164, 10.239], [7.171, 6.848, 5.495], [1.139, 4.02, 10.358], [4.97, 5.736, 9.728], [5.07, 1.387, 12.034], [6.787, 5.219, 12.795], [4.115, 10.307, 9.944], [5.5, 9.381, 16.944], [9.211, 2.448, 11.214], [1.708, 10.411, 6.778], [7.702, 8.119, 7.713], [9.097, 1.572, 5.405], [9.063, 8.414, 10.508], [9.381, 0.19, 15.211], [4.488, 10.1, 8.375], [6.295, 1.896, 7.518], [6.408, 0.407, 12.175], [3.939, 8.938, 16.727], [5.653, 8.899, 6.201], [4.717, 10.113, 6.766], [10.487, 3.394, 6.708], [9.804, 1.748, 12.513], [2.419, 6.771, 10.865], [3.933, 6.139, 10.902], [4.727, 5.896, 24.594], [6.178, 6.023, 20.964], [7.31, 4.515, 20.175], [6.166, 9.4, 23.068], [2.663, 0.376, 20.51], [2.288, 7.761, 18.385], [3.576, 6.38, 20.416], [8.404, 7.682, 20.493], [6.289, 2.139, 16.91], [10.342, 7.494, 19.779], [4.544, 2.986, 16.554], [1.221, 5.784, 20.947], [2.285, 5.898, 24.543], [0.915, 2.399, 23.062], [9.978, 9.398, 24.594], [5.051, 0.649, 22.776], [1.06, 2.081, 20.836], [3.343, 6.897, 16.684], [3.242, 7.572, 14.634], [10.3, 7.649, 22.78], [5.181, 7.592, 19.823], [5.052, 7.648, 22.781], [8.688, 1.222, 20.326], [10.301, 4.149, 22.778], [1.98, 9.64, 17.295], [2.285, 2.399, 24.536], [8.863, 5.711, 20.681], [8.831, 4.147, 24.171], [6.168, 2.398, 23.073], [10.42, 5.451, 19.293], [9.978, 5.898, 24.594], [1.916, 7.734, 20.369], [4.864, 6.69, 18.02], [5.051, 4.147, 22.78], [2.327, 0.646, 22.581], [7.285, 6.904, 18.987], [0.916, 5.899, 23.068], [2.285, 9.402, 24.541], [3.579, 4.146, 24.169], [7.536, 2.401, 24.55], [7.579, 4.144, 22.587], [3.66, 9.096, 20.38], [2.865, 4.472, 20.496], [0.267, 6.159, 15.682], [7.579, 0.654, 22.587], [6.365, 2.721, 20.898], [7.578, 7.648, 22.586], [4.726, 9.398, 24.592], [3.579, 0.647, 24.166], [5.626, 1.532, 18.868], [6.165, 5.897, 23.07], [5.0, 5.956, 15.556], [3.58, 7.647, 24.17], [7.536, 9.402, 24.541], [0.153, 2.651, 16.571], [2.329, 4.15, 22.582], [9.317, 3.718, 19.504], [8.83, 7.648, 24.17], [9.979, 2.397, 24.591], [10.3, 0.648, 22.776], [0.033, 7.382, 14.013], [0.349, 4.721, 13.707], [4.726, 2.396, 24.595], [7.913, 0.778, 17.74], [1.151, 9.556, 20.934], [7.099, 0.137, 19.71], [7.536, 5.899, 24.543], [2.05, 5.302, 16.294], [1.942, 10.494, 15.511], [2.328, 7.648, 22.586], [0.916, 9.398, 23.066], [8.831, 0.648, 24.171], [8.663, 5.917, 15.059], [6.626, 8.322, 16.399], [10.22, 1.886, 19.265], [3.714, 2.165, 20.73], [5.692, 0.348, 16.297], [5.723, 9.373, 18.571], [4.166, 0.237, 12.885], [9.016, 6.043, 12.886], [2.452, 0.72, 18.51], [9.81, 5.978, 17.439], [7.603, 2.696, 15.518], [2.394, 2.901, 16.554], [6.974, 4.119, 18.16], [1.643, 4.236, 18.931], [4.573, 6.416, 13.572], [9.492, 2.191, 14.827], [2.034, 2.821, 14.357], [1.266, 7.934, 16.118], [8.874, 9.613, 17.013], [8.449, 9.261, 19.184], [6.99, 6.052, 16.889], [6.526, 9.065, 20.905], [1.578, 8.993, 13.917], [7.808, 3.199, 11.577]]}, "structure_after_r2SCAN": {"cell_angstrom": [10.5, 10.5, 30.0], "elements": "Si O O O O O O O O O Si O Si O O Si Si Si O O O O Si O O O O O Si O O Si O O O Si Si O O O O O O O O Si O Si O O Si Si Si O Si Si Si Si O O Si O O Si O O O Si O O Si O O O Hf Hf Hf O O Hf Hf O O O O Hf O O O Hf O O Hf O O O Hf O O Hf Hf Hf O Hf O O O O Hf O Hf O O O Hf Hf O O O O Hf O Hf O Hf O O O O Hf O O O O O O O Hf O O O O Hf Hf O O Po O O O O Th O O O Th O O Po Po O O Po O Th O Th O", "tags": "101111111000101100001001001001001111110001001000101111111000110011000111211211111111222211121212121221211221222221112122212122121222112111211222111111111111111111111111", "positions_angstrom": [[6.526, 4.024, 11.74], [1.604, 3.578, 8.815], [9.05, 1.591, 9.817], [2.039, 3.259, 11.571], [2.472, 7.685, 12.109], [8.229, 9.612, 9.933], [10.154, 3.756, 10.694], [6.041, 4.558, 10.269], [4.904, 9.23, 10.888], [5.848, 6.997, 9.178], [1.526, 3.075, 7.282], [8.261, 9.441, 5.551], [2.094, 3.776, 13.163], [1.726, 1.472, 7.217], [2.414, 7.604, 9.483], [5.368, 9.69, 12.416], [8.939, 3.014, 6.197], [4.393, 4.19, 7.224], [9.164, 0.213, 7.674], [5.529, 4.785, 6.166], [4.524, 1.327, 10.444], [5.599, 0.946, 6.38], [9.341, 0.075, 6.056], [8.922, 7.976, 12.056], [7.541, 5.536, 7.735], [2.897, 3.779, 6.618], [5.418, 2.981, 12.33], [0.413, 10.182, 5.794], [8.28, 0.438, 8.994], [5.588, 8.474, 13.381], [4.138, 5.215, 8.457], [7.196, 8.347, 6.183], [1.366, 5.594, 10.685], [4.93, 3.472, 19.026], [0.173, 8.744, 10.266], [5.525, 2.107, 19.608], [1.6, 8.996, 9.544], [3.28, 4.84, 13.252], [1.435, 9.415, 8.034], [3.192, 10.084, 6.146], [8.231, 4.339, 5.494], [0.62, 9.866, 17.685], [5.116, 2.912, 7.92], [6.744, 0.899, 8.709], [8.56, 6.969, 9.801], [7.1, 5.345, 6.176], [7.702, 2.66, 7.221], [7.386, 6.855, 8.679], [2.522, 10.138, 10.231], [7.171, 6.848, 5.495], [1.233, 3.986, 10.367], [5.036, 5.686, 9.691], [5.116, 1.444, 11.969], [6.862, 5.307, 12.657], [4.132, 10.318, 9.945], [6.027, 8.905, 16.672], [9.272, 2.427, 11.173], [1.708, 10.411, 6.778], [7.702, 8.119, 7.713], [9.097, 1.572, 5.405], [9.092, 8.392, 10.528], [10.069, -0.237, 14.893], [4.488, 10.1, 8.375], [6.295, 1.896, 7.518], [6.44, 0.444, 12.13], [4.451, 8.448, 16.534], [5.653, 8.899, 6.201], [4.717, 10.113, 6.766], [10.487, 3.394, 6.708], [9.878, 1.624, 12.39], [2.526, 6.735, 10.836], [4.004, 6.048, 10.862], [5.272, 5.364, 24.29], [6.705, 5.439, 20.646], [7.923, 3.95, 19.927], [6.711, 8.867, 22.763], [3.238, -0.134, 20.255], [2.698, 7.302, 18.047], [4.083, 5.844, 20.093], [8.957, 7.215, 20.203], [6.768, 1.664, 16.629], [10.89, 7.007, 19.459], [5.052, 2.536, 16.196], [1.728, 5.259, 20.63], [2.83, 5.366, 24.238], [1.46, 1.866, 22.758], [10.522, 8.865, 24.289], [5.596, 0.116, 22.472], [1.633, 1.63, 20.569], [3.839, 6.416, 16.548], [3.168, 7.249, 14.663], [10.845, 7.116, 22.475], [5.749, 7.069, 19.585], [5.597, 7.114, 22.476], [9.201, 0.8, 20.022], [10.846, 3.616, 22.474], [2.482, 9.247, 17.106], [2.83, 1.866, 24.231], [9.411, 5.256, 20.39], [9.376, 3.614, 23.867], [6.713, 1.865, 22.768], [10.918, 4.975, 18.96], [10.522, 5.365, 24.289], [2.449, 7.214, 20.08], [5.392, 6.16, 17.801], [5.596, 3.614, 22.475], [2.872, 0.113, 22.276], [7.793, 6.51, 18.714], [1.461, 5.366, 22.763], [2.83, 8.869, 24.236], [4.124, 3.613, 23.864], [8.081, 1.868, 24.245], [8.124, 3.611, 22.282], [4.197, 8.563, 20.052], [3.327, 3.922, 20.195], [0.608, 5.881, 15.433], [8.124, 0.121, 22.283], [6.845, 2.25, 20.568], [8.123, 7.115, 22.282], [5.271, 8.864, 24.287], [4.124, 0.114, 23.861], [6.112, 1.017, 18.566], [6.71, 5.364, 22.765], [5.342, 5.748, 15.237], [4.125, 7.114, 23.865], [8.081, 8.869, 24.236], [0.639, 2.184, 16.479], [2.874, 3.617, 22.277], [9.846, 3.253, 19.2], [9.375, 7.115, 23.866], [10.524, 1.864, 24.287], [10.845, 0.115, 22.471], [0.302, 7.053, 13.708], [0.654, 4.461, 13.663], [5.271, 1.863, 24.29], [8.431, 0.335, 17.456], [1.71, 9.047, 20.627], [7.642, -0.329, 19.412], [8.081, 5.366, 24.238], [2.368, 5.0, 16.133], [2.478, 10.216, 15.414], [2.873, 7.115, 22.281], [1.461, 8.866, 22.762], [9.376, 0.115, 23.866], [9.001, 5.589, 14.837], [7.144, 7.845, 16.109], [10.774, 1.423, 19.0], [4.29, 1.631, 20.532], [6.195, -0.128, 16.018], [6.293, 8.89, 18.291], [4.197, 0.361, 12.848], [9.242, 5.841, 12.681], [2.988, 0.292, 18.282], [10.148, 5.503, 17.164], [8.164, 2.256, 15.3], [2.869, 2.536, 16.368], [7.441, 3.619, 17.95], [2.109, 3.711, 18.609], [4.629, 6.45, 13.434], [10.055, 1.827, 14.684], [2.314, 2.536, 14.18], [1.058, 7.881, 15.969], [9.468, 9.171, 16.803], [9.039, 8.815, 18.921], [7.431, 5.603, 16.649], [7.081, 8.572, 20.619], [1.564, 8.881, 13.881], [7.923, 3.241, 11.601]]}, "run_times": ["melt and quench of 2 cells with the learned potential PET-MAD, 64 runs (168 atoms): 4,283 to 6,099 s each on 4 vCPUs (AMD EPYC).", "r²SCAN relaxation, 128 runs (168 atoms): 510 to 3,477 s each on 16 vCPUs (AMD EPYC, Intel Xeon).", "HSE06 single point, 4 runs (168 atoms): 760 to 1,526 s each on 16 vCPUs (AMD EPYC, Intel Xeon)."]}